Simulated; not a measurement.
{"step": "MoCl4* → MoCl3* + Cl*", "covered_by": "O*, 7 in the cell, or 6.2 a nm²", "face": "Mo(110)", "about": "Part of a network of reactions for the thermal atomic layer deposition of Mo on itself. The slab was cut from the crystal at rev-vdW-DF2's lattice (a = 3.149 Å), and is 6.7 Å thick, with its lowest 50% of atoms held. In rev-vdW-DF2's tests of this slab with Cl, CO and an adatom, a finer k-mesh than the energies' moved an energy of adsorption by up to 0.03 eV (1.5%), a wider cell (where the site was the same) by 0.02 eV (0.8%), and more held layers by 0.02 eV (0.9%), where the percentages are of those energies' mean size. ", "method": "Plane-wave PAW DFT in our DFT code. rev-vdW-DF2 made the structures and vibrations, from starts that learned potentials proposed, and r²SCAN+rVV10, optB88-vdW and RPBE are single points on those structures. optB88-vdW is close kin to rev-vdW-DF2, so their agreement shows little. RPBE has no dispersion, so it binds large fragments too weakly, to the slab and to each other. A star marks what is adsorbed. Energies are electronic, with no zero-point energy unless they say so. PET-MAD ran with D3 dispersion. The slab is Mo64, with its lowest 32 atoms held, in a cell of 1.12 nm² by 22.5 Å, with a dipole correction. Its k-mesh is 2×2 shifted for structures and 3×3 for energies, which are extrapolated from a Gaussian smearing of 0.2 eV. Each energy had a search for lower electronic states. rev-vdW-DF2's also tested for a magnet, and the other methods have spin only where it found one. In a bond or a structure the slab's atoms are marked (s) and the layer's (l), and z is from the slab's highest atom under the layer alone. Atoms count as bonded within 1.22 times the sum of their covalent radii plus 0.1 Å, and hollows of different stacking aren't told apart. Wavenumbers are with the slab held still, so by the reduced mass the stretch of a bond to one of its atoms is too low, by up to about half where that atom is much the lighter. The layer is held still too, so the stretch of a heavy atom's bond to one of its light atoms can be several times too low. The layer's copies are spectators, and whatever the equation names is added to them. Every structure has that same count, which stay whole on the slab but are arranged anew, and its energy is taken against the layer alone, as its own search arranged it, which needn't be the lowest way. What is added can squeeze the spectators into the rest of a small cell, which can cost more than on a wide face at this coverage. Only a metal atom that is added, bare or in a complex, may bond to spectators, and not if one of its ligands is their like. Any other bond to one counts as another species, and so as another step. Whether such a layer would form, or last at a process's temperature, isn't tested here. Each reactant and product is at its lowest found, in a cell of its own with the whole layer. But MoCl4* was sought by landing the free molecule, so a lower form may lie behind a barrier. A path may pass through such a form, and the values still count from the given one.", "the_layer_alone_in_rev-vdW-DF2": {"copies_by_their_bonds": {"O to 3 Mo": 7}}, "search": "The learned potential PET-MAD began 18 scans and 40 guesses with the bonds half made, tried tops in 64 further arrangements of the spectators, and refined the lowest. DFT tried 3 of its lowest paths, and a lower one may exist. Moves between sites, of the spectators too, are taken to be faster than the step.", "known_errors": ["Against 15 barriers of small molecules on Ru, Rh, Ir and NiAl, derived from measurements (three are those of functionals that match molecular beams, one of them RPBE), the mean absolute error was 0.41 eV (46% of the mean size) in rev-vdW-DF2, 0.50 (55%) in r²SCAN+rVV10, 0.35 (39%) in optB88-vdW and 0.16 (18%) in RPBE. On average rev-vdW-DF2 put the 7 from the gas 0.56 eV (77%) too low, the 5 splittings on the surface 0.29 eV (31%) too low and the 3 recombinations 0.28 eV (22%) too high. In rev-vdW-DF2, 29 differences between them of over 0.2 eV (0.87 on average) were 58% off, and 86% had the right sign. So rev-vdW-DF2 missed our pass mark (0.2 eV and 25%, with differences under 50% off and 85% right in sign). RPBE met it. Trends between faces are barely tested. No measured case had a halogen, a precursor or a large ligand, or was on Mo or a silicide.", "In all 26 whole reactions that were checked against tabulated enthalpies (of metal halides, carbonyls and RuO₄), all four methods put the way from the gaseous precursor to the film too far uphill, by a mean 1.6 to 1.9 eV a molecule (47% to 57% of the mean size). Their spread doesn't show this error, and how it's shared among the steps is unknown.", "That check is of clean faces. Among spectators only two values were checked, water's binding among O on Ru and CO's barrier to burning among O on Rh (with 0.44 of a layer, against the measured 0.5), and the mean absolute error was 0.18 eV (20% of the mean size) in rev-vdW-DF2, 0.33 (37%) in r²SCAN+rVV10, 0.18 (21%) in optB88-vdW and 0.27 (30%) in RPBE. These are too few for a pass.", "A lower arrangement may exist. A fragment that is no step's reactant has seldom had such a start.", "Of 161 random states and tops on covered faces, a search twice as long from another seed found one lower by over 0.1 eV for 29 (18%), by 1.12 eV at most, and only a higher one for 25. It found one for 1 of the 2 that had none.", "In 14 random cases with no spin in the narrower cells, VASP's r²SCAN+rVV10 gave the saddles' heights over their two ends within 0.008 eV of this program's on average (1.0% of their mean size), and 0.04 eV at worst."], "outcome": "The top is a saddle that was converged on DFT's forces, with a negative curvature along its mode. DFT relaxations from its two sides gave the structures before and after it. Those could stop at 0.05 eV/Å, so either may be a shelf and no true minimum.", "top_above_the_reactants_eV": {"covered": {"rev-vdW-DF2": 0.42, "r²SCAN+rVV10": 0.41, "optB88-vdW": 0.43, "RPBE": 0.48, "range": "0.07 eV, 16% of their mean size (0.02 eV without RPBE)"}, "clean": {"rev-vdW-DF2": 0.17, "r²SCAN+rVV10": 0.18, "optB88-vdW": 0.17, "RPBE": 0.16}}, "top_above_the_free_molecule_eV": {"covered": {"rev-vdW-DF2": -4.29, "r²SCAN+rVV10": -4.39, "optB88-vdW": -4.11, "RPBE": -1.92, "range": "2.47 eV, 67% of their mean size (0.28 eV without RPBE)", "signs": "agree"}, "clean": {"rev-vdW-DF2": -5.58, "r²SCAN+rVV10": -5.73, "optB88-vdW": -5.47, "RPBE": -3.43}}, "rise_of_the_top_from_the_clean_face_eV": {"rev-vdW-DF2": 1.29, "r²SCAN+rVV10": 1.34, "optB88-vdW": 1.36, "RPBE": 1.51, "range": "0.22 eV, 16% of their mean size (0.07 eV without RPBE)", "signs": "agree"}, "entrance": "PET-MAD pressed the molecule through the layer onto the slab and lifted it off in several ways, and DFT relaxed only the highest point of the lowest one or two, with the height of its centre held and springs that keep its bonds from stretching far, which can raise it. A point whose layer then moved by over 0.8 Å is passed over, so the easiest way in may be lower. It lay 3.3 Å from the slab, and at -0.40 eV against the free molecule in rev-vdW-DF2. So no clear barrier over the gas was seen, but the potential may hide one further in.", "rates": {"about": "By transition-state theory, at kT/h over the highest in free energy of the top and the two sides, with no tunnelling, diffusion or count of equivalent paths. Where two fragments meet, a constant is per site, and is to be multiplied by both coverages. The adsorbate's atoms vibrate harmonically on a rigid slab, with imaginary modes and those under 50 cm⁻¹ raised to that, which understates the entropy of what is loosely bound. They leave out the layer's own vibrations and the entropy of its arrangements. The products apart have no energy here, so no rise to them is counted.", "°C": [200, 300, 400], "forward": {"rev-vdW-DF2_zero_point_change_to_the_top_eV": -0.02, "rev-vdW-DF2_prefactor_over_the_top_at_300_°C_per_s": "4.6e+12", "log10_rate_constant_per_s": {"rev-vdW-DF2": [8.4, 9.1, 9.7], "r²SCAN+rVV10": [8.5, 9.2, 9.8], "optB88-vdW": [8.2, 9.0, 9.6], "RPBE": [7.7, 8.6, 9.2], "range": [0.8, 0.6, 0.6], "range_without_RPBE": [0.3, 0.2, 0.2]}}, "from_the_gas": {"about": "Of an ideal gas that is trapped at every collision, and then either leaves or takes this step, on 15 sites a nm². It assumes a free way to where the path begins, which may be a ready hole in the layer, so the real chance may be orders of magnitude lower.", "collisions_per_site_and_s_at_10_Pa": [5200.0, 4800.0, 4400.0], "log10_chance_per_collision_if_the_way_in_is_free": {"rev-vdW-DF2": [0.0, 0.0, 0.0], "r²SCAN+rVV10": [0.0, 0.0, 0.0], "optB88-vdW": [0.0, 0.0, 0.0], "RPBE": [0.0, 0.0, 0.0], "range": [0.0, 0.0, 0.0], "range_without_RPBE": [0.0, 0.0, 0.0]}}}, "in_rev-vdW-DF2": {"apart": {"MoCl4*": "Mo to 4 Mo; Cl to 1 Mo (×3); Cl to 2 Mo"}, "along_the_path": {"before": {"eV_against_the_top_on_the_structures_mesh": -0.4, "parting_Mo1–Cl5_Å": 2.44, "bonded": "Mo to 4 Mo; Cl to 2 Mo; Cl to 1 Mo (×3)"}, "top": {"eV_against_the_top_on_the_structures_mesh": 0.0, "parting_Mo1–Cl5_Å": 3.19, "bonded": "Mo to 4 Mo; Cl to 2 Mo (×2); Cl to 1 Mo; Cl to 3 Mo"}, "after": {"eV_against_the_top_on_the_structures_mesh": -0.22, "parting_Mo1–Cl5_Å": 3.84, "bonded": "Mo to 4 Mo; Cl to 2 Mo (×2); Cl to 1 Mo; Cl to 3 Mo"}}, "at_the_top": {"bonds_to_the_slab_Å": {"Mo1–Mo(s)": [2.5, 2.65, 2.93, 3.02], "Cl2–Mo(s)": [2.55, 2.61], "Cl3–Mo(s)": [2.51, 2.96], "Cl4–Mo(s)": [2.51], "Cl5–Mo(s)": [2.46, 2.69, 2.98]}, "own_bonds_Å": {"Mo1–Cl2": 2.54, "Mo1–Cl3": 2.43, "Mo1–Cl4": 2.43}, "bader_charge_e": -1.48, "bader_charges_e": {"Mo1": 0.69, "Cl2": -0.54, "Cl3": -0.53, "Cl4": -0.54, "Cl5": -0.55}, "work_function_eV": {"the_layer_alone": 5.21, "with_it": 5.17}, "wavenumbers_cm-1": "98i 57 70 88 100 130 155 171 176 186 196 243 251 271 300", "to_the_nearest_spectators_Å": ["Cl3–O(l) 3.10", "Cl2–O(l) 3.19", "Cl5–O(l) 3.26"], "structure_Å": "Mo1 0.00 0.00 1.93; Cl2 0.79 2.40 2.16; Cl3 -0.71 -2.29 2.34; Cl4 -2.12 1.03 2.50; Cl5 2.65 -1.78 2.08; Mo(s) 0.89 1.19 -0.08; Mo(s) 1.69 -1.38 -0.15; Mo(s) -1.90 1.12 0.00; Mo(s) -1.03 -1.48 -0.01; Mo(s) 0.06 3.73 0.04; Mo(s) -0.14 -4.01 -0.01; Mo(s) 2.59 -3.93 0.02; Mo(s) 4.36 -1.36 0.05; O(l) -1.52 -5.03 1.12; O(l) 0.27 5.40 1.21; O(l) 4.98 0.31 1.14"}}, "notes": ["Where a top lies below the reactants or the products, the barrier is only the rise to the higher of those."], "doubts": ["Some of these results are doubtful; see the notes after them."], "notes_on_the_results": {"doubts": ["On PET-MAD 9 of 56 starts of MoCl4* broke up, so it may split where it reaches the slab, as most of those starts put it in a ready hole in the layer. Its state is only the lowest that stayed whole.", "In rev-vdW-DF2 4 of 5 starts of MoCl4* on the clean face didn't stay as they were. The lowest of those became MoCl2* + 2 Cl*, 0.98 eV below the given state, which may be short-lived.", "On PET-MAD 63 of 64 starts of MoCl4* on the clean face broke up, so it may split as it lands. Its state is only the lowest that stayed whole."]}, "run_times": ["a search for a fragment's layers with the learned potential PET-MAD (89 atoms): 1,288 s on 16 vCPUs (AMD EPYC).", "anneals by molecular dynamics, and relaxations with a learned potential, and not DFT (71 atoms): 128 s on one shared H100.", "relaxations with a learned potential, and not DFT (71 atoms): 1 s on one shared H100.", "rev-vdW-DF2 relaxation of a slab in our DFT code, 5 runs (71 atoms): 40 to 54 s each on 16 vCPUs (AMD EPYC, Intel Xeon).", "rev-vdW-DF2 single point on a slab in our DFT code, with a search for lower electronic states, 3 runs (71 to 76 atoms): 17 to 867 s each on 16 vCPUs (AMD EPYC, Intel Xeon).", "a search for a fragment's poses with the learned potential PET-MAD (69 atoms): 373 s on 16 vCPUs (AMD EPYC).", "a search for a step's saddles with the learned potential PET-MAD, 2 runs (69 to 76 atoms): 458 to 667 s each on 16 vCPUs (AMD EPYC).", "a search for a fragment's poses among spectators with the learned potential PET-MAD (76 atoms): 363 s on 16 vCPUs (AMD EPYC).", "rev-vdW-DF2 search for a saddle and its ends in our DFT code, with the learned potential PET-MAD choosing the steps (76 atoms): 1,125 s on 16 vCPUs (Intel Xeon).", "r²SCAN+rVV10 single point on a slab in our DFT code, with a search for lower electronic states, 2 runs (71 to 76 atoms): 104 to 244 s each on 16 vCPUs (AMD EPYC, Intel Xeon).", "optB88-vdW single point on a slab in our DFT code, with a search for lower electronic states, 2 runs (71 to 76 atoms): 49 to 145 s each on 16 vCPUs (AMD EPYC, Intel Xeon).", "RPBE single point on a slab in our DFT code, with a search for lower electronic states, 2 runs (71 to 76 atoms): 34 to 47 s each on 16 vCPUs (AMD EPYC).", "rev-vdW-DF2 force constants of an adsorbate by finite differences in our DFT code (76 atoms): 563 s on 16 vCPUs (AMD EPYC)."]}